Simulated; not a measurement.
{"formula": "LaRhSi3", "space_group": "I4mm", "property": "electron–phonon coupling and superconductivity", "method": {"name": "Harmonic phonons and their coupling to the electrons by linear response in r²SCAN, without spin–orbit coupling, and then the isotropic Eliashberg equations, with an assumed μ* of 0.13, the conventional value (arXiv:cond-mat/9604124), which we take at the phonons' root mean square energy", "program": "dft", "known_error": "In our tests on 39 superconductors it gave 0.3 to 5.5 times the measured transition temperature, and typically 1.3 times, on 20 its λ was typically 1.5 times the value inferred from experiment, and a few metals that hardly superconduct, or don't, got transitions of up to 12 K."}, "notes": ["The mesh of phonons stands for a supercell 12 Å wide. The electrons' smearing of 0.4 eV, with which the phonons were calculated, can hide a weak charge-density wave. For the sums over the Fermi surface, the phonons and their coupling were interpolated onto a much denser mesh.", "Our own script gets the gap at 0 K, which is Δ and not 2Δ, from the isotropic transition by Mitrović's fit, the coherence length from that gap, and the penetration depth from λ and the plasma energy, as means over directions for a crystal without defects."], "caution": "Some of these results are doubtful; see the notes after them.", "structure": {"cell": {"a": 4.272, "c": 9.866}, "sites": [["La", "2a", 0, 0, 0], ["Rh", "2a", 0, 0, 0.3456], ["Si", "2a", 0, 0, 0.5885], ["Si", "4b", 0, 0.5, 0.2383]], "relaxed_in": "r²SCAN", "starting_structure": "a calculated one from the Materials Project"}, "values": {"electron_phonon_coupling_lambda": 0.54, "lambda_by_the_element_that_moves": {"La": 0.11, "Rh": 0.11, "Si": 0.33}, "three_lowest_branches_share_of_lambda_percent": 19, "most_strongly_coupled_share_of_the_zone_that_gives_half_of_lambda_percent": 38, "superconducting_temperature_K": 2.2, "superconducting_temperature_at_other_mu_star_K": {"0.10": 3.6, "0.16": 1.2}, "superconducting_temperature_anisotropic_K": 2.8, "superconducting_temperature_by_mcmillans_formula_K": 2.6, "superconducting_temperature_by_allen_and_dynes_formula_K": 2.6, "superconducting_gap_meV": 0.34, "gap_spread_percent": 66, "london_penetration_depth_nm": 57, "coherence_length_nm": 230, "sommerfeld_coefficient_with_phonon_enhancement_mJ_per_K2_per_mol_of_formula_units": 6.6, "states_of_both_spins_at_fermi_level_per_eV_per_atom": 0.37, "plasma_energy_eV": 4.3, "root_mean_square_fermi_speed_1e6_m_per_s": 0.58, "coupling_weighted_logarithmic_mean_phonon_energy_meV": 21, "coupling_weighted_root_mean_square_phonon_energy_meV": 26, "lambda_times_mean_square_phonon_energy_meV2": 370, "phonon_energy_below_which_half_of_lambda_lies_meV": 19, "highest_phonon_energy_meV": 49}, "measured": ["The measured electron–phonon coupling is about 0.5, by McMillan's formula, from the critical and Debye temperatures, on a polycrystal (Anand et al., arXiv:1108.0193, 2011).", "The measured superconducting critical temperature is 2.16 K, by heat capacity, on a polycrystal (Anand et al., arXiv:1108.0193, 2011).", "The measured Sommerfeld coefficient is 6.04 mJ/K² per mole of formula units, at a low temperature, from the heat capacity, on a polycrystal (Anand et al., arXiv:1108.0193, 2011).", "The coupling isn't measured directly. It is fitted to a tunnelling spectrum, or worked out from the critical temperature with an assumed Coulomb repulsion.", "A measured coefficient includes the enhancement of the electrons' mass by phonons and by spin fluctuations.", "Measured: Sommerfeld coefficient 1.21 mJ/(K² mol of atoms) (at a low temperature, from the heat capacity, on a polycrystal).", "Measured: Sommerfeld coefficient 1.21 mJ/(K²·mol of atoms) (normal state).", "Measured: electron–phonon coupling constant 0.5 (BaNiSn3 type, by McMillan's formula).", "Measured: electron–phonon coupling constant 0.5 (BaNiSn3-type tetragonal, ceramic, by McMillan's formula, specific heat with McMillan inversion).", "Measured: superconducting temperature 2.7 K (tI10 (BaNiSn3 type))."], "ground_state": {"method": "r²SCAN", "program": "dft", "energy_above_hull_meV_per_atom": 0, "magnetic_order": "none"}, "notes_on_the_results": {"notes": ["The anisotropic transition temperature is from equations that let the gap vary over the Fermi surface, and follow the density of states away from the Fermi level. At a quarter of that temperature, the middle 90% of the states at the Fermi level have gaps of 0.29 to 0.56 meV, a spread of 66% of their mean.", "With an eighth of the points on the mesh for the Fermi surface, λ comes out within 1%, and the transition within 0.1 K. The full mesh's density of states is within 3% of the converged one. The phonons' own mesh wasn't refined. At q = (0.5, 0, 0.5) in the reciprocal axes of the cell that is given, where a distortion would double the primitive cell, the phonons are merely interpolated, so an instability there could be missed."]}, "run_times": {"this_property": ["r²SCAN single point, 2 runs (5 atoms): 5 s (128 k-points) and 10 s (972 k-points) on 4 vCPUs (Intel Xeon).", "r²SCAN relaxation (5 atoms, 400 k-points, 4 steps): 18 s on 4 vCPUs (Intel Xeon).", "r²SCAN DFPT electron–phonon coupling with its ground state, Boltzmann resistivity and Eliashberg equations (5 atoms, 432 k-points, 16-point q-mesh, 8,192-point fine k- and q-mesh): 28 min on 16 vCPUs (AMD EPYC).", "Together these used 7.6 vCPU-hours."]}}